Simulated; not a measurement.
{"formula": "La2Zn2O5", "space_group": "Pnma", "property": "point defect", "of": {"defect": "Li on Zn's site", "site": ["Zn", "4a", 0, 0, 0]}, "method": {"name": "r²SCAN supercell at one k-point, searched from several starting structures in PBEsol, corrected for its size, and set against HSE06's band edges", "program": "VASP 6.6.1, with our DFT code for the band edges and the permittivity, and pydefect 0.10.1 for the correction", "known_error": "Twenty-four acceptors' levels were 0.26 eV from measured ones on average, and mostly too deep; formation energies were 0.5 eV off for Schottky and Frenkel pairs, nearly all in halides, and a like calculation of neutral oxygen vacancies was 0.8 eV off."}, "notes": ["The remaining notes are on the crystal's structure and ground state.", "The gap of an oxide of Zn, Cd, In or tetravalent Sn in r²SCAN is often half the real one."], "caution": "Some of these results are doubtful; see the notes after them.", "values": {"host_band_gap_eV": 3.4, "stable_charges": [0, -1], "further_charges_may_be_stable": true, "transition_levels": [{"charges": "0/-1", "above_valence_band_eV": null, "below_conduction_band_eV": null}], "formation_energy_with_fermi_level_at_valence_band_top_eV": {"+1": 0.82, "0": null, "-1": 0.56}, "formation_energy_with_fermi_level_in_mid_gap_eV": -1.14, "growth_for_these_energies": {"favours_the_defect": "most", "chemical_potentials_from_elements_at_0_K_eV": {"Li": -2.47, "Zn": -2.17}, "in_equilibrium_with": ["the phases into which the crystal would decompose, in its place", "O₂ gas at 1000 K and 1 bar", "solid ZnO from the Materials Project", "solid Li₁₀Zn₄O₉ from the Materials Project"]}}, "structure": {"cell": {"a": 5.545, "b": 15.868, "c": 5.682}, "sites": [["La", "8d", 0.0288, 0.1133, 0.4882], ["Zn", "4a", 0, 0, 0], ["Zn", "4c", 0.0439, 0.25, 0.9487], ["O", "4c", 0.399, 0.25, 0.8775], ["O", "8d", 0.0353, 0.6415, 0.9189], ["O", "8d", 0.2143, 0.5174, 0.2878]], "relaxed_in": "r²SCAN", "starting_structure": "a calculated one from the Alexandria database"}, "ground_state": {"method": "r²SCAN", "program": "our DFT code", "energy_above_hull_meV_per_atom": 52, "magnetic_order": "none"}, "notes_on_the_results": {"notes": ["Charges from +1 to −1 were calculated, in a supercell of 144 atoms whose images lie 11.4 Å apart. There, at one mean-value k-point, away from Γ, VASP relaxed ten defect structures with PBEsol, and then, with r²SCAN, the best at each charge that the defect held. A relaxation stops, often at its first step in the second functional, once it is predicted to gain under 4 meV more in the first or 8 meV in the second, and that gain is counted. One that runs out of steps may have up to 50 meV left. The size correction (after Kumagai and Oba) uses a static permittivity of 23 to 27 by axis. Of two sites it is on the one that is lowest at a charge of −1, by 0.13 eV in PBEsol. Its other charges were started only there, and on another site its levels may differ.", "Aligned by the mean electrostatic potential, HSE06's valence-band top lies 0.85 eV below r²SCAN's, and its conduction-band bottom 0.28 eV above r²SCAN's, whose gap is 2.26 eV with the supercell's settings. Unless it is said below, a deep level stays put while those edges move, so its depth changes by that edge's shift.", "The level (0/−1) isn't settled: at a charge of 0, not every starting structure settled in the search for a distortion that traps its hole. It isn't known whether the defect can turn positive.", "At a charge of −1, it has 6 O at 2.01 to 2.31 Å, where Zn had 6 O at 2.01 to 2.30 Å.", "At a charge of +1 it or the atoms near it can rearrange, but the best such structure that was found misses being stable by 0.28 eV where it comes nearest: it has 5 O at 1.86 to 2.08 Å, where Zn had 6 O at 2.01 to 2.30 Å (of which 1 O is now 2.70 Å away), and lies 0.4 Å off the site, and 2 O atoms have moved 0.6 to 0.7 Å off their sites, and two O have formed a bond of 1.53 Å.", "These energies put the crystal 52 meV per atom above its competing phases of other formulas, so it is taken as level with them, which narrows the chemical potentials' range or fixes them.", "These further numbers aren't settled. By r²SCAN's own states, at +1, 0 and −1, (0/−1) lies 0.15 eV inside the valence band. A carrier in a wide orbital is counted from its band edge there, and moves with it from r²SCAN to HSE06. The energy of so spread a hole depends on the cell. At its one k-point, the perfect crystal's highest filled level lies 0.22 eV below the valence-band top.", "These numbers aren't settled, and are only for information. With the Fermi level at the valence-band top, the formation energy came out at 0.54 eV or less at a charge of 0. A bound isn't a run's energy, but that of the next charge with a weakly bound carrier added.", "O₂ is taken as no richer than at 1000 K and 1 bar, and all else is at 0 K. With the Fermi level less than 2.84 eV below the conduction-band bottom its energy is below zero, so it would form until it had pushed the Fermi level back. No growth is in equilibrium with so unstable a crystal. Its own atoms' chemical potentials are on average 0.05 eV higher than those that are used, and one element's may be many times that, which would shift the formation energies, but not the levels.", "Only the nearest neighbours are listed, so longer bonds may be left out. HSE06 often makes so wide a gap too narrow, by a few tenths of an eV or, in the widest, by over 2 eV, so levels may lie further from one edge or both than is given, and one just inside the true gap may be missed. The edges' error also passes into the formation energies of charged states, and of those with a shallow or localised carrier."]}, "run_times": {"this_property": ["Our DFT code, r²SCAN single point (36 atoms, 18 k-points): 64 s on 4 vCPUs (AMD EPYC 7R43).", "Our DFT code, HSE06 single point (36 atoms, 18 k-points): 6.5 min on 16 vCPUs (AMD EPYC).", "Our DFT code, r²SCAN single point with band energies (36 atoms, 36 k-points, bands at 4 k-points): 33 s on 4 vCPUs (Intel Xeon 6975P-C).", "Our DFT code, r²SCAN DFPT Γ-point phonons, permittivity and Born charges with their ground state (36 atoms, 32 k-points, further k-points of its own for the field's response): 10 s on one H100 GPU.", "pydefect, finite-size charge corrections, 15 runs: 2 to 5 s each on 4 vCPUs, summing to 53 s.", "Its runs, timed or not, include those on the perfect crystal, and any on an element, but not those behind its hull of competing phases."]}}